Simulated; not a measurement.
{"material": "amorphous Si₇₂Li₂₈ oxide", "nominal_atomic_percent": {"Li": 10.85, "O": 61.24, "Si": 27.91}, "how_its_cells_were_made": "The learned potential PET-MAD-S 1.6 cooled 6 melts of about 99 atoms (starting temperature 4000 to 4500 K) at 110 to 120 K/ps, with its pressure corrected to DFT's, to 45% of their starting temperature, and then to 300 K in a few ps. VASP, in r²SCAN+rVV10 without spin, then relaxed each glass's atoms and volume at 0 K. Springs kept the hot anions from pairing. So fast a quench leaves more disorder than a real glass has, and the composition may really crystallise or unmix.", "cell": "Number 4 of 6. One cell's values scatter about the glass's.", "atoms_in_the_cell": {"Li": 10, "O": 59, "Si": 27}, "structure": {"method": "A learned potential's quench, last relaxed in r²SCAN+rVV10 by our DFT code.", "cubic_cell_side_angstrom": 11.017, "positions_angstrom": {"Li": [[4.23, 8.66, 2.26], [7.88, 10.37, 6.71], [5.9, 2.13, 5.95], [6.71, 7.48, 6.37], [4.63, 8.04, 10.79], [4.64, 7.94, 4.9], [10.55, 4.89, 7.03], [4.36, 10.31, 10.2], [5.66, 5.87, 9.0], [6.77, 8.53, 1.01]], "O": [[5.6, 4.34, 5.25], [2.88, 3.16, 2.93], [2.34, 7.9, 7.59], [11.0, 1.81, 3.26], [1.25, 10.19, 8.4], [6.1, 9.25, 10.45], [10.4, 3.61, 9.87], [6.66, 10.69, 3.99], [8.54, 4.95, 0.28], [0.93, 1.44, 9.39], [3.33, 3.72, 6.51], [6.98, 2.81, 0.3], [9.81, 1.94, 5.59], [8.09, 5.05, 4.44], [0.03, 5.34, 0.65], [6.42, 10.37, 8.08], [9.87, 8.97, 0.1], [6.12, 6.9, 4.66], [8.13, 9.92, 1.77], [6.31, 0.6, 1.6], [10.8, 8.16, 7.56], [4.39, 7.15, 9.14], [4.51, 1.21, 3.68], [1.44, 5.4, 2.8], [5.91, 5.22, 0.08], [4.5, 2.26, 1.12], [0.79, 3.43, 7.65], [5.41, 7.38, 1.48], [9.99, 0.55, 0.98], [2.86, 0.45, 10.35], [8.7, 3.93, 6.95], [4.82, 8.6, 6.88], [6.17, 5.05, 2.72], [4.03, 6.21, 6.64], [4.29, 9.47, 3.92], [5.02, 0.07, 5.96], [7.46, 1.49, 6.63], [2.57, 0.7, 1.97], [5.77, 0.82, 10.12], [10.6, 4.19, 4.62], [3.78, 10.52, 8.36], [2.61, 1.48, 7.57], [9.2, 6.15, 8.06], [10.02, 6.2, 3.01], [9.66, 1.84, 8.14], [6.68, 5.9, 7.36], [3.65, 9.52, 0.76], [1.07, 10.04, 0.69], [7.35, 4.27, 9.15], [10.0, 6.46, 5.69], [3.79, 5.32, 1.67], [8.23, 10.78, 10.17], [3.41, 5.33, 4.33], [8.32, 8.43, 6.66], [1.02, 8.03, 9.91], [9.85, 3.1, 1.41], [1.4, 2.41, 5.34], [8.48, 1.3, 2.92], [0.69, 7.64, 1.53]], "Si": [[6.51, 5.42, 4.28], [8.8, 2.27, 6.82], [10.95, 2.59, 4.68], [7.18, 4.3, 10.75], [4.94, 10.19, 7.33], [2.22, 0.44, 8.81], [0.45, 8.63, 0.28], [3.88, 7.45, 7.69], [3.63, 1.82, 2.44], [2.05, 2.76, 6.78], [2.9, 4.77, 2.9], [9.98, 4.22, 0.27], [0.28, 6.16, 2.01], [2.55, 10.66, 0.73], [9.64, 5.49, 4.43], [5.34, 5.8, 1.54], [5.86, 1.66, 0.49], [9.09, 10.32, 0.46], [6.69, 10.5, 9.7], [10.96, 2.51, 8.81], [7.42, 0.11, 2.65], [1.1, 8.59, 8.37], [9.86, 1.67, 2.13], [4.12, 4.9, 5.72], [9.49, 7.42, 6.98], [7.93, 5.09, 7.84], [5.02, 10.79, 4.33]]}}, "density": {"method": "The volume that VASP's r²SCAN+rVV10 gave after the learned potential's quench.", "known_error": "It was 4% from the measured density (root mean square) in 45 oxide glasses and dense films.", "g_per_cm3": 2.2}, "thermal_conductivity": {"method": "Calculated by the harmonic theory of Allen and Feldman, in r²SCAN+rVV10 without spin, by our plane-wave PAW DFT code. That relaxed the cell's atoms again at its volume, to 0.003 eV/Å, and found its force constants by perturbation theory, at 500 eV and Γ. They were interpolated to 4×4×4 wavevectors, with the long-ranged forces of the Born charges. A mode's diffusivity sums its couplings to the others by the heat flux, and we gave that sum's delta function a Gaussian's standard deviation of 1.5 meV, which is four spacings of the lower half of the modes. The modes have Bose–Einstein statistics, and the structure is frozen at every temperature. Anharmonicity, the long free paths of sound waves, any electrons' heat and a film's interfaces are left out.", "known_error": "It usually reads low, and it failed its check on films. For about 55 bulk oxide glasses at room temperature, it gave a median 0.8 of the measured value, and 0.65 to 1.1 for eight in ten. About a quarter of those were measured as diffusivities, which we multiplied by our own heat capacities. For 19 oxide and nitride films the median was 0.8 too, but that range was 0.5 to 1.6, and it predicted the changes between one laboratory's films no better than assuming none. In–Zn and In–Ga–Zn oxides read 0.45 to 0.75, and no oxide of Hf or Zr could be checked. Other temperatures are nearly unchecked, and the cold values can be much lower still, as Si₃N₄'s was at 100 K.", "at_300_k_w_per_m_k": 0.935, "along_x_y_and_z_at_300_k_w_per_m_k": [0.944, 0.871, 0.99], "by_temperature_w_per_m_k": {"100 K": 0.452, "150 K": 0.639, "200 K": 0.771, "250 K": 0.865, "300 K": 0.935, "400 K": 1.03, "500 K": 1.09, "600 K": 1.12}}, "dielectric_response": {"method": "Perturbation theory in r²SCAN+rVV10 by our DFT code, on a shifted 2×2×2 mesh, with the ions' part from the harmonic modes at Γ. One soft mode can dominate that part in a cell.", "known_error": "These weren't themselves checked against measurements. In 356 oxide cells both constants were a median 2% above those of a method in VASP, whose static constant erred by about 25% against measured oxides. That one was 1.6 to 1.8 times too high for five of nine films with much La or Zr, and only 0.4 to 0.6 of the four highest measured constants, those of Nb₂O₅, SrTa₂O₆, LaLuO₃ and a bismuth borate.", "electronic_dielectric_constant": 2.19, "static_dielectric_constant": 4.69, "mean_born_charges_e": {"Li": 1.02, "O": -1.62, "Si": 3.17}}, "run_times": ["r²SCAN+rVV10 relaxation, perturbation theory with a field and Allen–Feldman sums in our DFT code (96 atoms): 309 s on 16 vCPUs (AMD EPYC)."]}